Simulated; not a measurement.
{"material": "amorphous Ti₀.₇Ta₀.₃O₁.₅₆N₀.₃₉ on 4H-SiC", "family": "amorphous insulators on GaN and silicon carbide", "design": {"channel": "4H-SiC", "host": "Ti", "guest": "Ta", "share": 0.3, "nitrogen": 0.2}, "what": "one periodic stack of amorphous Ti₀.₇Ta₀.₃O₁.₅₆N₀.₃₉ and 4H-SiC(0001), with two interfaces", "formula": "Ta10Ti23C120H24N14O62Si120", "method": "Quenched from the melt with the learned potential PET-MAD, and partly relaxed in r²SCAN with the channel's inner planes held. The barriers use this stack's line-up, HSE06 edges for the channel, and dielectric-dependent PBE0 edges for the vibrating glass. The channel is two mirrored halves, whose backs are capped with hydrogen and face each other across a gap.", "check_against_measurements": {"summary": "Barriers for holes were compared with 18 photoemission values from three groups, mostly of simple oxides on GaN. A change of insulator within one group's values was 0.63 eV off, against 1.03 eV for predicting no change, but among the metal oxides alone it was hardly better than predicting no change. Barriers for electrons failed the same check (1.6 eV off, no better than no change), and oxynitrides, the interface's own dipole and the other properties are unchecked.", "properties": {"barrier for holes": {"bar": "missed, with an error in a change of 0.63 eV, where 0.5 was allowed and predicting no change gives 1.03", "least_change_taken_as_resolved": "0.65 eV"}}, "failed": {"barrier for electrons": "an error in a change of 1.63 eV, against a bar of 0.50 and 1.60 for predicting no change"}}, "known_limit": "Against 12 measured cases on GaN and SiC, ten of this method's conduction edges were within about 0.8 eV, as often high as low. MgO's was about 3 eV too low, and that of an oxide of Al and Ti 1.5 eV too high. So a change in the barrier for electrons between insulators was no better than predicting none.", "caveats": ["By our own rule, a cell is partly crystallised if its cations' strongest Bragg peak is over half a perfect crystal's. Glassy ones have 0.15 to 0.4 of it, and some lie between.", "The hybrid's gaps of these glasses can miss those of real films by about 2 eV either way. Silica's is 9.9 eV against a measured 8.9 (Afanas'ev and Stesmans, 2000), and MgO's barriers on GaN are 2.3 eV for holes and 0.1 for electrons, against a measured 1.2 and 2.8 (Supardan and colleagues, 2019)."], "quench_ps": 13.8, "partly_crystallised": false, "strongest_bragg_peak_of_the_cations": 0.265, "barriers_ev": {"electrons": -0.626, "holes": 1.244}, "r2scan_gap_at_one_k_point_ev": 1.86, "largest_force_left_ev_angstrom": 0.093, "structure_from_learned_potential": {"lattice_angstrom": [[9.228, 5.328, 0.0], [-9.228, 5.328, 0.0], [0.0, 0.0, 43.169]], "sites_fractional": [["Si", 0.998, 0.5033, 0.6349], ["Si", 0.167, 0.8363, 0.6359], ["Si", 0.0014, 0.0036, 0.6348], ["Si", 0.1662, 0.3354, 0.6348], ["Si", 0.3331, 0.6678, 0.6348], ["Si", 0.3319, 0.165, 0.6354], ["Si", 0.498, 0.4991, 0.6349], ["Si", 0.6639, 0.8314, 0.6361], ["Si", 0.4997, 0.9947, 0.6361], ["Si", 0.6675, 0.3323, 0.635], ["Si", 0.8326, 0.6708, 0.6335], ["Si", 0.8326, 0.1686, 0.6348], ["C", 0.1658, 0.6684, 0.6211], ["C", 0.3349, 0.9996, 0.6211], ["C", 0.1676, 0.1687, 0.62], ["C", 0.3329, 0.5007, 0.62], ["C", 0.5, 0.8318, 0.62], ["C", 0.4999, 0.3327, 0.6214], ["C", 0.6645, 0.6666, 0.6204], ["C", 0.8314, 0.9994, 0.6213], ["C", 0.6641, 0.1642, 0.6207], ["C", 0.8317, 0.502, 0.6201], ["C", 0.0009, 0.8363, 0.6202], ["C", 0.9994, 0.3365, 0.6202], ["Si", 0.1665, 0.667, 0.5769], ["Si", 0.3337, 0.9997, 0.577], ["Si", 0.1668, 0.1669, 0.5766], ["Si", 0.3333, 0.5001, 0.5765], ["Si", 0.5002, 0.8332, 0.5766], ["Si", 0.4998, 0.3331, 0.577], ["Si", 0.666, 0.6668, 0.5766], ["Si", 0.8326, 0.9997, 0.577], ["Si", 0.6658, 0.1658, 0.5768], ["Si", 0.833, 0.5002, 0.5764], ["Si", 0.0005, 0.8341, 0.5765], ["Si", 1.0, 0.3341, 0.5766], ["C", 0.1667, 0.5, 0.562], ["C", 0.3333, 0.8333, 0.562], ["C", 0.1667, 1.0, 0.562], ["C", 0.3333, 0.3333, 0.562], ["C", 0.5, 0.6667, 0.562], ["C", 0.5, 0.1667, 0.562], ["C", 0.6667, 0.5, 0.562], ["C", 0.8333, 0.8333, 0.562], ["C", 0.6667, 1.0, 0.562], ["C", 0.8333, 0.3333, 0.562], ["C", 0.0, 0.6667, 0.562], ["C", 0.0, 0.1667, 0.562], ["Si", 0.1667, 0.5, 0.5182], ["Si", 0.3333, 0.8333, 0.5182], ["Si", 0.1667, 1.0, 0.5182], ["Si", 0.3333, 0.3333, 0.5182], ["Si", 0.5, 0.6667, 0.5182], ["Si", 0.5, 0.1667, 0.5182], ["Si", 0.6667, 0.5, 0.5182], ["Si", 0.8333, 0.8333, 0.5182], ["Si", 0.6667, 1.0, 0.5182], ["Si", 0.8333, 0.3333, 0.5182], ["Si", 0.0, 0.6667, 0.5182], ["Si", 0.0, 0.1667, 0.5182], ["C", 0.1667, 0.6667, 0.5036], ["C", 0.3333, 0.0, 0.5036], ["C", 0.1667, 0.1667, 0.5036], ["C", 0.3333, 0.5, 0.5036], ["C", 0.5, 0.8333, 0.5036], ["C", 0.5, 0.3333, 0.5036], ["C", 0.6667, 0.6667, 0.5036], ["C", 0.8333, 0.0, 0.5036], ["C", 0.6667, 0.1667, 0.5036], ["C", 0.8333, 0.5, 0.5036], ["C", 0.0, 0.8333, 0.5036], ["C", 0.0, 0.3333, 0.5036], ["Si", 0.1667, 0.6667, 0.4598], ["Si", 0.3333, 0.0, 0.4598], ["Si", 0.1667, 0.1667, 0.4598], ["Si", 0.3333, 0.5, 0.4598], ["Si", 0.5, 0.8333, 0.4598], ["Si", 0.5, 0.3333, 0.4598], ["Si", 0.6667, 0.6667, 0.4598], ["Si", 0.8333, 0.0, 0.4598], ["Si", 0.6667, 0.1667, 0.4598], ["Si", 0.8333, 0.5, 0.4598], ["Si", 0.0, 0.8333, 0.4598], ["Si", 0.0, 0.3333, 0.4598], ["C", 1.0, 0.5, 0.4454], ["C", 0.1667, 0.8333, 0.4454], ["C", 0.0, 0.0, 0.4454], ["C", 0.1667, 0.3333, 0.4454], ["C", 0.3333, 0.6667, 0.4454], ["C", 0.3333, 0.1667, 0.4454], ["C", 0.5, 0.5, 0.4454], ["C", 0.6667, 0.8333, 0.4454], ["C", 0.5, 1.0, 0.4454], ["C", 0.6667, 0.3333, 0.4454], ["C", 0.8333, 0.6667, 0.4454], ["C", 0.8333, 0.1667, 0.4454], ["Si", 1.0, 0.5, 0.4015], ["Si", 0.1667, 0.8333, 0.4015], ["Si", 0.0, 0.0, 0.4015], ["Si", 0.1667, 0.3333, 0.4015], ["Si", 0.3333, 0.6667, 0.4015], ["Si", 0.3333, 0.1667, 0.4015], ["Si", 0.5, 0.5, 0.4015], ["Si", 0.6667, 0.8333, 0.4015], ["Si", 0.5, 1.0, 0.4015], ["Si", 0.6667, 0.3333, 0.4015], ["Si", 0.8333, 0.6667, 0.4015], ["Si", 0.8333, 0.1667, 0.4015], ["C", 0.1667, 0.6667, 0.3869], ["C", 0.3333, 0.0, 0.3869], ["C", 0.1667, 0.1667, 0.3869], ["C", 0.3333, 0.5, 0.3869], ["C", 0.5, 0.8333, 0.3869], ["C", 0.5, 0.3333, 0.3869], ["C", 0.6667, 0.6667, 0.3869], ["C", 0.8333, 0.0, 0.3869], ["C", 0.6667, 0.1667, 0.3869], ["C", 0.8333, 0.5, 0.3869], ["C", 0.0, 0.8333, 0.3869], ["C", 0.0, 0.3333, 0.3869], ["H", 0.1667, 0.6667, 0.3621], ["H", 0.3333, 0.0, 0.3621], ["H", 0.1667, 0.1667, 0.3621], ["H", 0.3333, 0.5, 0.3621], ["H", 0.5, 0.8333, 0.3621], ["H", 0.5, 0.3333, 0.3621], ["H", 0.6667, 0.6667, 0.3621], ["H", 0.8333, 0.0, 0.3621], ["H", 0.6667, 0.1667, 0.3621], ["H", 0.8333, 0.5, 0.3621], ["H", 0.0, 0.8333, 0.3621], ["H", 0.0, 0.3333, 0.3621], ["Si", 0.9991, 0.5027, 0.9998], ["Si", 0.1679, 0.8345, 0.0016], ["Si", 0.9968, 0.0009, 0.9991], ["Si", 0.1656, 0.3352, 0.9997], ["Si", 0.333, 0.667, 0.0013], ["Si", 0.3333, 0.1703, 0.999], ["Si", 0.5007, 0.5, 0.9991], ["Si", 0.6668, 0.8334, 1.0], ["Si", 0.499, 0.0013, 0.9992], ["Si", 0.6625, 0.3315, 0.9991], ["Si", 0.8345, 0.6689, 0.999], ["Si", 0.8302, 0.1692, 0.9997], ["C", 0.1661, 0.6661, 0.0153], ["C", 0.3343, 0.0035, 0.0144], ["C", 0.1647, 0.1673, 0.0135], ["C", 0.3334, 0.5003, 0.0144], ["C", 0.5008, 0.835, 0.0144], ["C", 0.4991, 0.3344, 0.0149], ["C", 0.6679, 0.6678, 0.0142], ["C", 0.8311, 0.0021, 0.014], ["C", 0.6642, 0.1668, 0.0146], ["C", 0.8312, 0.5007, 0.0134], ["C", 0.9996, 0.8346, 0.0142], ["C", 0.9986, 0.335, 0.0139], ["Si", 0.1664, 0.6662, 0.0587], ["Si", 0.334, 0.0013, 0.0581], ["Si", 0.1665, 0.1667, 0.0577], ["Si", 0.3335, 0.4998, 0.0582], ["Si", 0.5005, 0.834, 0.0583], ["Si", 0.4999, 0.3335, 0.0581], ["Si", 0.667, 0.6667, 0.058], ["Si", 0.8327, 0.0003, 0.058], ["Si", 0.6658, 0.1664, 0.0582], ["Si", 0.8326, 0.5002, 0.0578], ["Si", 0.9996, 0.8335, 0.0581], ["Si", 0.9997, 0.3336, 0.058], ["C", 0.1667, 0.5, 0.0728], ["C", 0.3333, 0.8333, 0.0728], ["C", 0.1667, 1.0, 0.0728], ["C", 0.3333, 0.3333, 0.0728], ["C", 0.5, 0.6667, 0.0728], ["C", 0.5, 0.1667, 0.0728], ["C", 0.6667, 0.5, 0.0728], ["C", 0.8333, 0.8333, 0.0728], ["C", 0.6667, 1.0, 0.0728], ["C", 0.8333, 0.3333, 0.0728], ["C", 0.0, 0.6667, 0.0728], ["C", 0.0, 0.1667, 0.0728], ["Si", 0.1667, 0.5, 0.1167], ["Si", 0.3333, 0.8333, 0.1167], ["Si", 0.1667, 1.0, 0.1167], ["Si", 0.3333, 0.3333, 0.1167], ["Si", 0.5, 0.6667, 0.1167], ["Si", 0.5, 0.1667, 0.1167], ["Si", 0.6667, 0.5, 0.1167], ["Si", 0.8333, 0.8333, 0.1167], ["Si", 0.6667, 1.0, 0.1167], ["Si", 0.8333, 0.3333, 0.1167], ["Si", 0.0, 0.6667, 0.1167], ["Si", 0.0, 0.1667, 0.1167], ["C", 0.1667, 0.6667, 0.1313], ["C", 0.3333, 0.0, 0.1313], ["C", 0.1667, 0.1667, 0.1313], ["C", 0.3333, 0.5, 0.1313], ["C", 0.5, 0.8333, 0.1313], ["C", 0.5, 0.3333, 0.1313], ["C", 0.6667, 0.6667, 0.1313], ["C", 0.8333, 0.0, 0.1313], ["C", 0.6667, 0.1667, 0.1313], ["C", 0.8333, 0.5, 0.1313], ["C", 0.0, 0.8333, 0.1313], ["C", 0.0, 0.3333, 0.1313], ["Si", 0.1667, 0.6667, 0.175], ["Si", 0.3333, 0.0, 0.175], ["Si", 0.1667, 0.1667, 0.175], ["Si", 0.3333, 0.5, 0.175], ["Si", 0.5, 0.8333, 0.175], ["Si", 0.5, 0.3333, 0.175], ["Si", 0.6667, 0.6667, 0.175], ["Si", 0.8333, 0.0, 0.175], ["Si", 0.6667, 0.1667, 0.175], ["Si", 0.8333, 0.5, 0.175], ["Si", 0.0, 0.8333, 0.175], ["Si", 0.0, 0.3333, 0.175], ["C", 1.0, 0.5, 0.1894], ["C", 0.1667, 0.8333, 0.1894], ["C", 0.0, 0.0, 0.1894], ["C", 0.1667, 0.3333, 0.1894], ["C", 0.3333, 0.6667, 0.1894], ["C", 0.3333, 0.1667, 0.1894], ["C", 0.5, 0.5, 0.1894], ["C", 0.6667, 0.8333, 0.1894], ["C", 0.5, 1.0, 0.1894], ["C", 0.6667, 0.3333, 0.1894], ["C", 0.8333, 0.6667, 0.1894], ["C", 0.8333, 0.1667, 0.1894], ["Si", 1.0, 0.5, 0.2333], ["Si", 0.1667, 0.8333, 0.2333], ["Si", 0.0, 0.0, 0.2333], ["Si", 0.1667, 0.3333, 0.2333], ["Si", 0.3333, 0.6667, 0.2333], ["Si", 0.3333, 0.1667, 0.2333], ["Si", 0.5, 0.5, 0.2333], ["Si", 0.6667, 0.8333, 0.2333], ["Si", 0.5, 1.0, 0.2333], ["Si", 0.6667, 0.3333, 0.2333], ["Si", 0.8333, 0.6667, 0.2333], ["Si", 0.8333, 0.1667, 0.2333], ["C", 0.1667, 0.6667, 0.2479], ["C", 0.3333, 0.0, 0.2479], ["C", 0.1667, 0.1667, 0.2479], ["C", 0.3333, 0.5, 0.2479], ["C", 0.5, 0.8333, 0.2479], ["C", 0.5, 0.3333, 0.2479], ["C", 0.6667, 0.6667, 0.2479], ["C", 0.8333, 0.0, 0.2479], ["C", 0.6667, 0.1667, 0.2479], ["C", 0.8333, 0.5, 0.2479], ["C", 0.0, 0.8333, 0.2479], ["C", 0.0, 0.3333, 0.2479], ["H", 0.1667, 0.6667, 0.2727], ["H", 0.3333, 0.0, 0.2727], ["H", 0.1667, 0.1667, 0.2727], ["H", 0.3333, 0.5, 0.2727], ["H", 0.5, 0.8333, 0.2727], ["H", 0.5, 0.3333, 0.2727], ["H", 0.6667, 0.6667, 0.2727], ["H", 0.8333, 0.0, 0.2727], ["H", 0.6667, 0.1667, 0.2727], ["H", 0.8333, 0.5, 0.2727], ["H", 0.0, 0.8333, 0.2727], ["H", 0.0, 0.3333, 0.2727], ["O", 0.9981, 0.5141, 0.962], ["O", 0.0321, 0.8709, 0.7231], ["O", 0.6644, 0.8165, 0.9611], ["O", 0.825, 0.9264, 0.794], ["O", 0.2138, 0.8028, 0.7826], ["O", 0.1504, 0.677, 0.8414], ["O", 0.3645, 0.4909, 0.9075], ["Ti", 0.0084, 0.4902, 0.8259], ["Ta", 0.4943, 0.5387, 0.8709], ["O", 0.687, 0.329, 0.6727], ["Ti", 0.0318, 0.7695, 0.8725], ["O", 0.4511, 0.6809, 0.8522], ["Ti", 0.9248, 0.1436, 0.8171], ["O", 0.5739, 0.4463, 0.9001], ["O", 0.3285, 0.3623, 0.7752], ["N", 0.2069, 0.9626, 0.8504], ["O", 0.0962, 0.9855, 0.7825], ["O", 0.979, 0.2914, 0.7259], ["O", 0.5874, 0.6431, 0.7999], ["O", 0.8322, 0.685, 0.6718], ["O", 0.815, 0.4112, 0.8398], ["Ti", 0.1671, 0.3012, 0.7521], ["O", 0.8862, 0.7086, 0.7738], ["Ti", 0.4015, 0.5106, 0.8028], ["O", 0.1824, 0.8292, 0.9646], ["O", 0.8226, 0.3526, 0.9068], ["N", 0.6096, 0.9976, 0.7385], ["Ti", 0.6967, 0.187, 0.9325], ["Ti", 0.6425, 0.2606, 0.8071], ["O", 0.3374, 0.0257, 0.7322], ["Ti", 0.0073, 0.1764, 0.6944], ["N", 0.9393, 0.7671, 0.8345], ["O", 0.4966, 0.647, 0.7184], ["O", 0.815, 0.1762, 0.9619], ["N", 0.9902, 0.5033, 0.7841], ["O", 0.9808, 0.5118, 0.6734], ["N", 0.5027, 0.4996, 0.9595], ["Ti", 0.9924, 0.5391, 0.9207], ["O", 0.6527, 0.8168, 0.6747], ["Ta", 0.4039, 0.0755, 0.8696], ["Ta", 0.7071, 0.4012, 0.8779], ["N", 0.1553, 0.8407, 0.6758], ["N", 0.8478, 0.1887, 0.6745], ["O", 0.8875, 0.0375, 0.7332], ["O", 0.5682, 0.2164, 0.9014], ["O", 0.3414, 0.9889, 0.9095], ["O", 0.3757, 0.4116, 0.8404], ["O", 0.1722, 0.1798, 0.7241], ["Ti", 0.3294, 0.5127, 0.6947], ["O", 0.495, 0.5022, 0.6734], ["O", 0.3084, 0.196, 0.8863], ["Ti", 0.3644, 0.7753, 0.8311], ["O", 0.7602, 0.1687, 0.7958], ["O", 0.0093, 0.2078, 0.7797], ["O", 0.5495, 0.2561, 0.846], ["Ti", 0.9972, 0.7115, 0.6979], ["O", 0.1002, 0.4666, 0.9064], ["Ta", 0.9162, 0.8977, 0.7576], ["Ti", 0.1737, 0.3627, 0.9206], ["O", 0.4682, 0.8628, 0.7971], ["O", 0.0594, 0.1932, 0.9012], ["O", 0.0296, 0.6106, 0.7309], ["O", 0.0018, 0.3185, 0.8353], ["Ti", 0.5006, 0.3356, 0.9401], ["N", 0.9871, 0.8913, 0.8979], ["O", 0.0397, 0.0954, 0.8385], ["Ti", 0.1097, 0.8678, 0.8104], ["O", 0.7576, 0.5456, 0.7213], ["N", 0.9666, 0.9808, 0.9602], ["O", 0.5021, 0.9657, 0.6737], ["N", 0.4697, 0.9423, 0.857], ["O", 0.2262, 0.4902, 0.7364], ["Ti", 0.5939, 0.8847, 0.8822], ["O", 0.7327, 0.8846, 0.8509], ["O", 0.0104, 0.0218, 0.6727], ["N", 0.4362, 0.7783, 0.9108], ["Ta", 0.3219, 0.8394, 0.9341], ["N", 0.342, 0.67, 0.6748], ["Ti", 0.2164, 0.0254, 0.7042], ["O", 0.8412, 0.6816, 0.9599], ["Ta", 0.1117, 0.0783, 0.877], ["O", 0.6467, 0.7342, 0.9051], ["O", 0.8785, 0.5891, 0.8905], ["O", 0.3416, 0.7756, 0.7346], ["Ta", 0.801, 0.1503, 0.7517], ["O", 0.3432, 0.6779, 0.9631], ["Ti", 0.6677, 0.649, 0.7034], ["Ti", 0.497, 0.6683, 0.9361], ["O", 0.4944, 0.9934, 0.9608], ["O", 0.4846, 0.1215, 0.788], ["Ta", 0.437, 0.9564, 0.7608], ["O", 0.7627, 0.2995, 0.7369], ["N", 0.6471, 0.3146, 0.9595], ["O", 0.1357, 0.7238, 0.9087], ["O", 0.6817, 0.4142, 0.7849], ["Ta", 0.85, 0.8334, 0.935], ["Ti", 0.7551, 0.7653, 0.8249], ["Ti", 0.8383, 0.3405, 0.6953], ["O", 0.2721, 0.5811, 0.7978], ["Ta", 0.1728, 0.6213, 0.7608], ["O", 0.3259, 0.1502, 0.6731], ["Ti", 0.8345, 0.5288, 0.7587], ["Ti", 0.4973, 0.8261, 0.7009], ["N", 0.168, 0.3403, 0.6746], ["O", 0.3412, 0.1872, 0.9612], ["O", 0.6718, 0.5796, 0.8523], ["O", 0.6924, 0.0427, 0.9054], ["O", 0.1617, 0.3421, 0.9619], ["O", 0.7485, 0.7714, 0.7335]]}, "structure_after_r2scan": {"lattice_angstrom": [[9.228, 5.328, 0.0], [-9.228, 5.328, 0.0], [0.0, 0.0, 43.169]], "sites_fractional": [["Si", 0.9992, 0.5026, 0.6348], ["Si", 0.1687, 0.836, 0.6357], ["Si", 0.0027, 0.0032, 0.6347], ["Si", 0.1686, 0.3347, 0.6347], ["Si", 0.3351, 0.6675, 0.6347], ["Si", 0.3336, 0.1641, 0.6353], ["Si", 0.5005, 0.4985, 0.6347], ["Si", 0.6661, 0.8312, 0.6356], ["Si", 0.5015, 0.9943, 0.6358], ["Si", 0.6686, 0.3316, 0.6348], ["Si", 0.8347, 0.6704, 0.6335], ["Si", 0.8346, 0.1684, 0.6348], ["C", 0.1674, 0.6678, 0.6212], ["C", 0.3365, 0.9991, 0.621], ["C", 0.1692, 0.1678, 0.62], ["C", 0.3351, 0.5006, 0.6201], ["C", 0.5016, 0.8316, 0.6198], ["C", 0.5011, 0.3319, 0.6213], ["C", 0.6666, 0.6662, 0.6203], ["C", 0.833, 0.9994, 0.6212], ["C", 0.6659, 0.164, 0.6207], ["C", 0.833, 0.5015, 0.6201], ["C", 0.0023, 0.836, 0.6202], ["C", 0.0013, 0.3362, 0.6203], ["Si", 0.1667, 0.6668, 0.5769], ["Si", 0.3339, 0.9995, 0.577], ["Si", 0.1672, 0.1668, 0.5766], ["Si", 0.3335, 0.5, 0.5765], ["Si", 0.5004, 0.833, 0.5765], ["Si", 0.5, 0.3328, 0.5769], ["Si", 0.6664, 0.6667, 0.5765], ["Si", 0.8328, 0.9997, 0.5769], ["Si", 0.6661, 0.1656, 0.5768], ["Si", 0.8331, 0.5001, 0.5764], ["Si", 0.0007, 0.8342, 0.5765], ["Si", 0.0003, 0.334, 0.5766], ["C", 0.1667, 0.5, 0.562], ["C", 0.3333, 0.8333, 0.562], ["C", 0.1667, 1.0, 0.562], ["C", 0.3333, 0.3333, 0.562], ["C", 0.5, 0.6667, 0.562], ["C", 0.5, 0.1667, 0.562], ["C", 0.6667, 0.5, 0.562], ["C", 0.8333, 0.8333, 0.562], ["C", 0.6667, 1.0, 0.562], ["C", 0.8333, 0.3333, 0.562], ["C", 0.0, 0.6667, 0.562], ["C", 0.0, 0.1667, 0.562], ["Si", 0.1667, 0.5, 0.5182], ["Si", 0.3333, 0.8333, 0.5182], ["Si", 0.1667, 1.0, 0.5182], ["Si", 0.3333, 0.3333, 0.5182], ["Si", 0.5, 0.6667, 0.5182], ["Si", 0.5, 0.1667, 0.5182], ["Si", 0.6667, 0.5, 0.5182], ["Si", 0.8333, 0.8333, 0.5182], ["Si", 0.6667, 1.0, 0.5182], ["Si", 0.8333, 0.3333, 0.5182], ["Si", 0.0, 0.6667, 0.5182], ["Si", 0.0, 0.1667, 0.5182], ["C", 0.1667, 0.6667, 0.5036], ["C", 0.3333, 0.0, 0.5036], ["C", 0.1667, 0.1667, 0.5036], ["C", 0.3333, 0.5, 0.5036], ["C", 0.5, 0.8333, 0.5036], ["C", 0.5, 0.3333, 0.5036], ["C", 0.6667, 0.6667, 0.5036], ["C", 0.8333, 0.0, 0.5036], ["C", 0.6667, 0.1667, 0.5036], ["C", 0.8333, 0.5, 0.5036], ["C", 0.0, 0.8333, 0.5036], ["C", 0.0, 0.3333, 0.5036], ["Si", 0.1667, 0.6667, 0.4598], ["Si", 0.3333, 0.0, 0.4598], ["Si", 0.1667, 0.1667, 0.4598], ["Si", 0.3333, 0.5, 0.4598], ["Si", 0.5, 0.8333, 0.4598], ["Si", 0.5, 0.3333, 0.4598], ["Si", 0.6667, 0.6667, 0.4598], ["Si", 0.8333, 0.0, 0.4598], ["Si", 0.6667, 0.1667, 0.4598], ["Si", 0.8333, 0.5, 0.4598], ["Si", 0.0, 0.8333, 0.4598], ["Si", 0.0, 0.3333, 0.4598], ["C", 1.0, 0.5, 0.4454], ["C", 0.1667, 0.8333, 0.4454], ["C", 0.0, 0.0, 0.4454], ["C", 0.1667, 0.3333, 0.4454], ["C", 0.3333, 0.6667, 0.4454], ["C", 0.3333, 0.1667, 0.4454], ["C", 0.5, 0.5, 0.4454], ["C", 0.6667, 0.8333, 0.4454], ["C", 0.5, 1.0, 0.4454], ["C", 0.6667, 0.3333, 0.4454], ["C", 0.8333, 0.6667, 0.4454], ["C", 0.8333, 0.1667, 0.4454], ["Si", 1.0, 0.5, 0.4015], ["Si", 0.1667, 0.8333, 0.4015], ["Si", 0.0, 0.0, 0.4015], ["Si", 0.1667, 0.3333, 0.4015], ["Si", 0.3333, 0.6667, 0.4015], ["Si", 0.3333, 0.1667, 0.4015], ["Si", 0.5, 0.5, 0.4015], ["Si", 0.6667, 0.8333, 0.4015], ["Si", 0.5, 1.0, 0.4015], ["Si", 0.6667, 0.3333, 0.4015], ["Si", 0.8333, 0.6667, 0.4015], ["Si", 0.8333, 0.1667, 0.4015], ["C", 0.1667, 0.6667, 0.3869], ["C", 0.3333, 0.0, 0.3869], ["C", 0.1667, 0.1667, 0.3869], ["C", 0.3333, 0.5, 0.3869], ["C", 0.5, 0.8333, 0.3869], ["C", 0.5, 0.3333, 0.3869], ["C", 0.6667, 0.6667, 0.3869], ["C", 0.8333, 0.0, 0.3869], ["C", 0.6667, 0.1667, 0.3869], ["C", 0.8333, 0.5, 0.3869], ["C", 0.0, 0.8333, 0.3869], ["C", 0.0, 0.3333, 0.3869], ["H", 0.1667, 0.6667, 0.3621], ["H", 0.3333, 0.0, 0.3621], ["H", 0.1667, 0.1667, 0.3621], ["H", 0.3333, 0.5, 0.3621], ["H", 0.5, 0.8333, 0.3621], ["H", 0.5, 0.3333, 0.3621], ["H", 0.6667, 0.6667, 0.3621], ["H", 0.8333, 0.0, 0.3621], ["H", 0.6667, 0.1667, 0.3621], ["H", 0.8333, 0.5, 0.3621], ["H", 0.0, 0.8333, 0.3621], ["H", 0.0, 0.3333, 0.3621], ["Si", 0.9987, 0.5012, 0.9999], ["Si", 0.1677, 0.8332, 0.0016], ["Si", 0.9966, 0.9992, 0.9993], ["Si", 0.1648, 0.3335, 0.0], ["Si", 0.332, 0.6653, 0.0017], ["Si", 0.3318, 0.1681, 0.9991], ["Si", 0.5002, 0.499, 0.0], ["Si", 0.666, 0.8314, 0.0], ["Si", 0.4986, 0.9994, 0.9994], ["Si", 0.662, 0.3292, 0.999], ["Si", 0.8342, 0.6675, 0.9996], ["Si", 0.8297, 0.1673, 0.9997], ["C", 0.1654, 0.6649, 0.0153], ["C", 0.3339, 0.0022, 0.0143], ["C", 0.1641, 0.166, 0.0136], ["C", 0.3324, 0.4989, 0.0146], ["C", 0.5002, 0.8333, 0.0143], ["C", 0.4986, 0.3326, 0.0149], ["C", 0.6678, 0.6669, 0.0145], ["C", 0.8306, 0.0005, 0.0139], ["C", 0.6639, 0.165, 0.0145], ["C", 0.8308, 0.499, 0.0133], ["C", 0.9999, 0.8334, 0.0143], ["C", 0.998, 0.3335, 0.0139], ["Si", 0.1662, 0.6658, 0.0587], ["Si", 0.334, 0.0011, 0.0581], ["Si", 0.1662, 0.1663, 0.0578], ["Si", 0.3331, 0.4994, 0.0583], ["Si", 0.5005, 0.8338, 0.0583], ["Si", 0.4998, 0.333, 0.0582], ["Si", 0.667, 0.6665, 0.0582], ["Si", 0.8325, 0.0, 0.058], ["Si", 0.6657, 0.1661, 0.0581], ["Si", 0.8324, 0.4997, 0.0578], ["Si", 0.9997, 0.8333, 0.0581], ["Si", 0.9995, 0.3333, 0.058], ["C", 0.1667, 0.5, 0.0728], ["C", 0.3333, 0.8333, 0.0728], ["C", 0.1667, 1.0, 0.0728], ["C", 0.3333, 0.3333, 0.0728], ["C", 0.5, 0.6667, 0.0728], ["C", 0.5, 0.1667, 0.0728], ["C", 0.6667, 0.5, 0.0728], ["C", 0.8333, 0.8333, 0.0728], ["C", 0.6667, 1.0, 0.0728], ["C", 0.8333, 0.3333, 0.0728], ["C", 0.0, 0.6667, 0.0728], ["C", 0.0, 0.1667, 0.0728], ["Si", 0.1667, 0.5, 0.1167], ["Si", 0.3333, 0.8333, 0.1167], ["Si", 0.1667, 1.0, 0.1167], ["Si", 0.3333, 0.3333, 0.1167], ["Si", 0.5, 0.6667, 0.1167], ["Si", 0.5, 0.1667, 0.1167], ["Si", 0.6667, 0.5, 0.1167], ["Si", 0.8333, 0.8333, 0.1167], ["Si", 0.6667, 1.0, 0.1167], ["Si", 0.8333, 0.3333, 0.1167], ["Si", 0.0, 0.6667, 0.1167], ["Si", 0.0, 0.1667, 0.1167], ["C", 0.1667, 0.6667, 0.1313], ["C", 0.3333, 0.0, 0.1313], ["C", 0.1667, 0.1667, 0.1313], ["C", 0.3333, 0.5, 0.1313], ["C", 0.5, 0.8333, 0.1313], ["C", 0.5, 0.3333, 0.1313], ["C", 0.6667, 0.6667, 0.1313], ["C", 0.8333, 0.0, 0.1313], ["C", 0.6667, 0.1667, 0.1313], ["C", 0.8333, 0.5, 0.1313], ["C", 0.0, 0.8333, 0.1313], ["C", 0.0, 0.3333, 0.1313], ["Si", 0.1667, 0.6667, 0.175], ["Si", 0.3333, 0.0, 0.175], ["Si", 0.1667, 0.1667, 0.175], ["Si", 0.3333, 0.5, 0.175], ["Si", 0.5, 0.8333, 0.175], ["Si", 0.5, 0.3333, 0.175], ["Si", 0.6667, 0.6667, 0.175], ["Si", 0.8333, 0.0, 0.175], ["Si", 0.6667, 0.1667, 0.175], ["Si", 0.8333, 0.5, 0.175], ["Si", 0.0, 0.8333, 0.175], ["Si", 0.0, 0.3333, 0.175], ["C", 1.0, 0.5, 0.1894], ["C", 0.1667, 0.8333, 0.1894], ["C", 0.0, 0.0, 0.1894], ["C", 0.1667, 0.3333, 0.1894], ["C", 0.3333, 0.6667, 0.1894], ["C", 0.3333, 0.1667, 0.1894], ["C", 0.5, 0.5, 0.1894], ["C", 0.6667, 0.8333, 0.1894], ["C", 0.5, 1.0, 0.1894], ["C", 0.6667, 0.3333, 0.1894], ["C", 0.8333, 0.6667, 0.1894], ["C", 0.8333, 0.1667, 0.1894], ["Si", 1.0, 0.5, 0.2333], ["Si", 0.1667, 0.8333, 0.2333], ["Si", 0.0, 0.0, 0.2333], ["Si", 0.1667, 0.3333, 0.2333], ["Si", 0.3333, 0.6667, 0.2333], ["Si", 0.3333, 0.1667, 0.2333], ["Si", 0.5, 0.5, 0.2333], ["Si", 0.6667, 0.8333, 0.2333], ["Si", 0.5, 1.0, 0.2333], ["Si", 0.6667, 0.3333, 0.2333], ["Si", 0.8333, 0.6667, 0.2333], ["Si", 0.8333, 0.1667, 0.2333], ["C", 0.1667, 0.6667, 0.2479], ["C", 0.3333, 0.0, 0.2479], ["C", 0.1667, 0.1667, 0.2479], ["C", 0.3333, 0.5, 0.2479], ["C", 0.5, 0.8333, 0.2479], ["C", 0.5, 0.3333, 0.2479], ["C", 0.6667, 0.6667, 0.2479], ["C", 0.8333, 0.0, 0.2479], ["C", 0.6667, 0.1667, 0.2479], ["C", 0.8333, 0.5, 0.2479], ["C", 0.0, 0.8333, 0.2479], ["C", 0.0, 0.3333, 0.2479], ["H", 0.1667, 0.6667, 0.2727], ["H", 0.3333, 0.0, 0.2727], ["H", 0.1667, 0.1667, 0.2727], ["H", 0.3333, 0.5, 0.2727], ["H", 0.5, 0.8333, 0.2727], ["H", 0.5, 0.3333, 0.2727], ["H", 0.6667, 0.6667, 0.2727], ["H", 0.8333, 0.0, 0.2727], ["H", 0.6667, 0.1667, 0.2727], ["H", 0.8333, 0.5, 0.2727], ["H", 0.0, 0.8333, 0.2727], ["H", 0.0, 0.3333, 0.2727], ["O", 0.9988, 0.5106, 0.9619], ["O", 0.0416, 0.8713, 0.7235], ["O", 0.6629, 0.8129, 0.9608], ["O", 0.8303, 0.9195, 0.7945], ["O", 0.2313, 0.8017, 0.7839], ["O", 0.1561, 0.6786, 0.8406], ["O", 0.3661, 0.4811, 0.9078], ["Ti", 0.0127, 0.4932, 0.8264], ["Ta", 0.5057, 0.5423, 0.8725], ["O", 0.688, 0.3279, 0.6726], ["Ti", 0.0351, 0.7641, 0.8743], ["O", 0.4511, 0.6783, 0.8525], ["Ti", 0.9392, 0.1559, 0.8176], ["O", 0.5743, 0.4368, 0.9014], ["O", 0.3366, 0.3587, 0.7758], ["N", 0.2025, 0.9548, 0.8521], ["O", 0.1008, 0.9726, 0.7839], ["O", 0.9911, 0.2883, 0.7267], ["O", 0.5944, 0.6334, 0.8017], ["O", 0.8378, 0.6849, 0.672], ["O", 0.8168, 0.3947, 0.8403], ["Ti", 0.1776, 0.2988, 0.7521], ["O", 0.8833, 0.699, 0.773], ["Ti", 0.4067, 0.5043, 0.8041], ["O", 0.1825, 0.8289, 0.9644], ["O", 0.8218, 0.3446, 0.9074], ["N", 0.6216, 0.001, 0.738], ["Ti", 0.6944, 0.1788, 0.9324], ["Ti", 0.649, 0.2557, 0.8077], ["O", 0.3473, 0.0231, 0.7319], ["Ti", 0.0146, 0.1776, 0.6943], ["N", 0.9425, 0.7536, 0.8344], ["O", 0.5033, 0.6454, 0.7181], ["O", 0.8142, 0.1725, 0.9618], ["N", 0.0009, 0.5054, 0.7844], ["O", 0.9822, 0.5103, 0.6735], ["N", 0.5012, 0.4982, 0.9602], ["Ti", 0.9922, 0.5275, 0.9205], ["O", 0.6559, 0.8165, 0.6743], ["Ta", 0.4067, 0.0715, 0.8696], ["Ta", 0.7062, 0.3944, 0.8772], ["N", 0.16, 0.8389, 0.6758], ["N", 0.8537, 0.1904, 0.6748], ["O", 0.8986, 0.0364, 0.7348], ["O", 0.5708, 0.2065, 0.8995], ["O", 0.3439, 0.9834, 0.9093], ["O", 0.3809, 0.4137, 0.8419], ["O", 0.183, 0.1786, 0.724], ["Ti", 0.3352, 0.5124, 0.6947], ["O", 0.4989, 0.5014, 0.673], ["O", 0.3094, 0.1895, 0.8868], ["Ti", 0.3711, 0.7709, 0.8289], ["O", 0.7727, 0.1683, 0.7965], ["O", 0.0224, 0.2071, 0.7803], ["O", 0.5491, 0.2509, 0.8452], ["Ti", 0.0036, 0.7122, 0.6981], ["O", 0.1021, 0.4581, 0.9058], ["Ta", 0.9222, 0.8901, 0.7586], ["Ti", 0.1747, 0.3538, 0.9208], ["O", 0.4864, 0.8617, 0.796], ["O", 0.0572, 0.1823, 0.9026], ["O", 0.0383, 0.6118, 0.7314], ["O", 0.028, 0.3317, 0.8346], ["Ti", 0.4979, 0.3352, 0.9412], ["N", 0.9851, 0.8823, 0.8983], ["O", 0.0321, 0.086, 0.8404], ["Ti", 0.1161, 0.8574, 0.8122], ["O", 0.7608, 0.5412, 0.7212], ["N", 0.9675, 0.9778, 0.9602], ["O", 0.5053, 0.9653, 0.6736], ["N", 0.4699, 0.9382, 0.8555], ["O", 0.2366, 0.4897, 0.7365], ["Ti", 0.5883, 0.8751, 0.8816], ["O", 0.7281, 0.8624, 0.8523], ["O", 0.0097, 0.0207, 0.6726], ["N", 0.433, 0.7698, 0.9108], ["Ta", 0.3219, 0.836, 0.9346], ["N", 0.3465, 0.6685, 0.6749], ["Ti", 0.2253, 0.0245, 0.7045], ["O", 0.8388, 0.6792, 0.9603], ["Ta", 0.1126, 0.071, 0.8779], ["O", 0.6385, 0.7196, 0.9047], ["O", 0.8838, 0.58, 0.8901], ["O", 0.3521, 0.7749, 0.7347], ["Ta", 0.8119, 0.1483, 0.7519], ["O", 0.3415, 0.6742, 0.9633], ["Ti", 0.673, 0.6456, 0.7029], ["Ti", 0.4908, 0.6613, 0.9369], ["O", 0.4948, 0.99, 0.9606], ["O", 0.4911, 0.1168, 0.7883], ["Ta", 0.448, 0.9552, 0.7611], ["O", 0.7792, 0.304, 0.7373], ["N", 0.6431, 0.3099, 0.9592], ["O", 0.1371, 0.7162, 0.9092], ["O", 0.6904, 0.4083, 0.7852], ["Ta", 0.8482, 0.8309, 0.9358], ["Ti", 0.7639, 0.7611, 0.8245], ["Ti", 0.838, 0.339, 0.6948], ["O", 0.2835, 0.5815, 0.7974], ["Ta", 0.1842, 0.6206, 0.7604], ["O", 0.3294, 0.1486, 0.673], ["Ti", 0.8402, 0.5206, 0.7581], ["Ti", 0.5053, 0.8273, 0.7001], ["N", 0.1731, 0.3388, 0.6746], ["O", 0.3376, 0.1836, 0.9612], ["O", 0.674, 0.5576, 0.8538], ["O", 0.6884, 0.0332, 0.9053], ["O", 0.1624, 0.3395, 0.962], ["O", 0.758, 0.7729, 0.7319]]}, "definitions": "The barrier for holes is the channel's valence edge less the insulator's, and that for electrons is the insulator's conduction edge less the channel's. By our own rule, the glass's valence edge passes over one filled level for every 20 anions, which in oxides usually puts it 0.2 to 0.7 eV under the highest, and with nitrogen can put it further. Its conduction edge passes over up to as many empty levels that are spread over fewer than ten atoms.", "run_times": ["r²SCAN and HSE06 on the channel's crystal (8 atoms): 8 s on 16 vCPUs (Intel Xeon).", "melt, quench and vibrations of the glass with PET-MAD, 6 runs (109 atoms): 1,966 to 2,389 s each on 4 vCPUs (AMD EPYC).", "r²SCAN relaxation of the glass in the DFT code, 6 runs (109 atoms): 270 to 823 s each on 16 vCPUs (AMD EPYC).", "levels of the glass in the DFT code, once with HSE06 and twice with dielectric-dependent PBE0, 6 runs (109 atoms): 324 to 640 s each on 16 vCPUs (AMD EPYC, Intel Xeon).", "melt and quench of the insulator on the channel with PET-MAD, 10 runs (277 atoms): 812 to 1,460 s each on 16 vCPUs (AMD EPYC, Intel Xeon).", "r²SCAN relaxation of the stack in the DFT code, 10 runs (373 atoms): 227 to 1,441 s each on 16 vCPUs (AMD EPYC, Intel Xeon)."]}